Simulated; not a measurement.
{"formula": "CoIr5Al4", "space_group": "P4/mmm", "property": "magnetic ground state among collinear orders", "method": {"name": "r²SCAN", "program": "dft", "known_error": "On metals of V to Ni other than oxides and halides in our tests, it told rightly whether a magnet has a net moment or is an antiferromagnet in 82 of 96, made strong magnets' net moments 14% too large on average, and gave moments to 13 of 22 that have no magnetic order. Its competing phases and elements may have used any of our builds. Put on one zero, their energies agreed within 0.13 meV per atom in nine of ten, but about one magnetic run in fifty ended in another state."}, "notes": ["The moments are spins alone, and a site's is that within a sphere whose radius is about 0.4 of its atom's shortest bond.", "A label such as Ir2 counts that element's sites, in the structure's order.", "The values with spin–orbit coupling rest on a further run, with no atom moved and the spins started along c. All the others leave it out.", "r²SCAN puts the magnetic metals Cr, Fe and Co too low in energy beside many of their compounds, so one that has been made can seem unstable, most of all where that element is among its competing phases.", "Plain r²SCAN's moments in the antiferromagnetic metals that we tested were about right where the measured ones are large, but 1 to 2 μB too high where those are about 2 μB or less. Plain r²SCAN also gives moments, small or large, to many metals that have no magnetic order."], "caution": "Some of these results are doubtful; see the notes after them.", "structure": {"cell": {"a": 2.991, "c": 14.912}, "sites": [["Co", "1a", 0, 0, 0], ["Ir", "1d", 0.5, 0.5, 0.5], ["Ir", "2h", 0.5, 0.5, 0.1011], ["Ir", "2h", 0.5, 0.5, 0.3005], ["Al", "2g", 0, 0, 0.196], ["Al", "2g", 0, 0, 0.3989]], "relaxed_in": "r²SCAN", "starting_structure": "a calculated one from the Alexandria database"}, "values": {"magnetic_order": "antiferromagnetic", "kind_of_order_is_decided_in_this_method": false, "net_moment_μB_per_formula_unit": 0.0, "site_moments_μB": {"Co": [2.2, -2.2], "Ir2": [0.31, -0.31]}, "with_spin_orbit": {"sizes_of_spin_moments_μB": {"Co": 2.2, "Ir": {"from": 0.0, "to": 0.3}}}, "without_it_on_the_same_k_points": {"sizes_of_spin_moments_μB": {"Co": 2.22, "Ir": {"from": 0.0, "to": 0.3}}}, "list_of_orders": [{"order": "the ground state's order (spins opposed in none of the Co–Co pairs at 2.99 Å and all at 14.93 Å)", "energy_meV_per_magnetic_atom": -6.3}, {"order": "parallel spins", "energy_meV_per_magnetic_atom": 0}, {"order": "spins opposed in all of the Co–Co pairs at 2.99 Å and none at 14.93 Å", "energy_meV_per_magnetic_atom": 14.3}, {"order": "spins opposed in all of the Co–Co pairs at 2.99 Å and all at 14.93 Å", "energy_meV_per_magnetic_atom": 15.5}]}, "ground_state": {"method": "r²SCAN", "program": "dft", "energy_above_hull_meV_per_atom": 24}, "notes_on_the_results": {"notes": ["By their coarse meshes of k-points, the list's energies can be several meV off.", "The magnetic order is undecided, since the lowest states are too close to rank with confidence. One of them has a net moment of 2.8 μB per formula unit, and the values are for another. Spins are parallel out to 13.37 Å, and opposed in all of the Co–Co pairs at 14.91 Å and in none at 14.95 Å. The spins form alternating (001) layers, 14.9 Å apart.", "This is the lowest state found from ten collinear starts. The list's distances and energies, per Co, are from rougher runs with fewer k-points, on the structure relaxed from parallel spins. With the two compared states relaxed and with the full k-points, this state lies 2.8 meV per Co below parallel spins. The list leaves out further states, from +19.8 up."]}}